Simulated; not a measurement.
{"formula": "MgZrCoNi", "space_group": "F-43m", "property": "magnetocrystalline anisotropy and orbital moments", "method": {"name": "r²SCAN with spin–orbit coupling, in the projected form, by second variation, summed by tetrahedra", "program": "dft", "known_error": "On 20 ferromagnetic metals in our tests, given their measured structures and orders, it had the measured easy direction for 16 and the anisotropy constant within a factor of two for 10, but another order can reverse its sign. r²SCAN has no unique form for spins that can tilt. On 60 random magnets with small cells, in the DFT code but with smearing, older PAW data and coarser k-meshes, the spin–orbit part in its multicollinear form, which we trust less, differed from the projected form's by a median of 21%, and had the other sign for 6. In the projected form, second variation came within 10% of self-consistent runs for 56 of the 58 of those that had both."}, "notes": ["The anisotropy is for 0 K, and includes the dipolar energy. We haven't tested the orbital moments against measurements.", "The remaining notes are on the crystal's structure and ground state.", "r²SCAN puts the magnetic metals Cr, Fe and Co too low in energy beside many of their compounds, so one that has been made can seem unstable, most of all where that element is among its competing phases.", "r²SCAN can give a metal moments that are too large, or that the real one lacks, and can choose the wrong order."], "structure": {"cell": {"a": 6.227}, "sites": [["Mg", "4a", 0, 0, 0], ["Zr", "4b", 0.5, 0.5, 0.5], ["Co", "4c", 0.25, 0.25, 0.25], ["Ni", "4d", 0.75, 0.75, 0.75]], "relaxed_in": "r²SCAN", "starting_structure": "a calculated one from the Alexandria database"}, "values": {"anisotropy_constant_MJ_per_m3": -0.17, "anisotropy_energy_meV_per_magnetic_atom": -0.064, "easy_plane_at_right_angles_to": "c", "direction_is_clear_of_the_k_point_error": true, "orbital_moments_μB": {"spins along c": {"Co": 0.054, "Ni": 0.027}, "spins along a": {"Co": 0.054, "Ni": 0.013}}}, "ground_state": {"method": "r²SCAN", "program": "dft", "energy_above_hull_meV_per_atom": 36, "magnetic_order": "antiferromagnetic"}, "notes_on_the_results": {"notes": ["In the calculated order, spins are opposed in 2/3 of the Co–Co pairs at 4.40 Å and in none at 6.23 Å. The real crystal's pattern can be another.", "Spin–orbit coupling is added to the collinear state by second variation. In r²SCAN the spin moments within atomic spheres are Co ±1.48, Ni ±0.26 μB.", "The spins lie in the plane at right angles to c. Along c they cost 0.064 meV per magnetic atom more, so K = −0.171 MJ/m³, to within about 0.017 from the k-points and how they are summed. The order has less symmetry than the crystal, and this is for the domain whose spins are reversed by the shortest step along [011] and kept by that along [110].", "In meV per magnetic atom, the energy along a less that along c is made of −0.051 from spin–orbit coupling in second variation with smearing, −0.004 from removing the smearing and −0.009 from the dipolar fields between the atoms (without a sample's shape). Half the change in each element's spin–orbit energy is Mg +0.001, Zr +0.040, Co −0.042, Ni −0.048. That splits what two elements cause together equally between them, and would add up to the first part if second order were exact.", "Orbital moments are means over a site's atoms, projected on orthogonalised (Löwdin) atomic orbitals, in second variation, and positive where parallel to the atom's spin.", "The dipolar part is summed over the spin density of the run without spin–orbit coupling. It leaves out each atom's field on itself, taking an atom to be all the points that lie nearest to it. With touching spheres as the atoms, it would be −0.008 meV per magnetic atom, in place of −0.009.", "In its projected form, r²SCAN sees the spin density only along the direction that is being tested, so a tilt of the spins away from that direction has no exchange field.", "The finest k-mesh has 3,456 points. The directions' energies are summed on it by tetrahedra, which have no smearing but converge more slowly with the k-mesh. The density, the spin and orbital moments and the elements' shares have a Gaussian smearing of 0.1 eV. The PAW data and the cutoff, of 561 eV, are the defaults of the DFT code."]}, "run_times": {"this_property": ["r²SCAN single point (8 atoms, 432 k-points, spin-polarised): 47 s on 4 vCPUs (Intel Xeon).", "NumPy and SciPy, dipolar sum over the spin density: 5 s on 4 vCPUs (Intel Xeon).", "r²SCAN single point with force-theorem magnetic anisotropy, continued from the converged state (8 atoms, 432 k-points, 3,456-point k-mesh for the non-self-consistent bands, spin-polarised): 6.5 min on 4 vCPUs (Intel Xeon).", "Together these used 30 vCPU-minutes."]}}